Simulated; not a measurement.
{"formula": "BaV6Se8", "space_group": "R-3", "property": "magnetic ordering temperature, exchange couplings and magnons", "method": {"name": "r²SCAN linear response, with a classical Monte Carlo", "program": "The DFT code and UppASD 6.0.2"}, "notes": ["These values belong to the calculated collinear order, which may well not be the real one, and another order would have others.", "The spins are turned slightly, with all the electrons free to relax, and the energy is mapped on E = −Σ J e·e over pairs of unit vectors, so a positive J favours parallel spins.", "The Curie–Weiss temperature is much rougher than an ordering temperature, and can have the wrong sign where couplings compete.", "A coupling's neighbours are the number of such pairs that an atom of its first site has, on average.", "The remaining notes are on the crystal's structure and ground state.", "Without a U, r²SCAN can turn an insulating sulfide or selenide with moments into a metal, as r²SCAN did GaV₄S₈ in our tests, though most such metals had no gap in HSE06 either.", "r²SCAN can give a metal moments that are too large, or that the real one lacks, and can choose the wrong order.", "r²SCAN's large moments on V made several metals' volumes over 5% too large in our tests."], "caution": "Some of these results are doubtful; see the notes after them.", "values": {"neel_temperature_K": 280, "mean_field_temperature_K": 562, "curie_weiss_temperature_K": 14, "model_keeps_the_order": true, "magnon_bandwidth_meV": 178, "fastest_magnon_speed_km_per_s": 23, "mean_spins_with_what_they_induce_μB": {"V": 2.05}, "chief_couplings": [{"pair": "V–V", "distance_Å": 2.95, "neighbours": 2, "spins": "parallel", "J_meV": 32.2}, {"pair": "V–V", "distance_Å": 2.97, "neighbours": 2, "spins": "opposed", "J_meV": -31.2}, {"pair": "V–V", "distance_Å": 3.38, "neighbours": 1, "spins": "opposed", "J_meV": -20.4}, {"pair": "V–V", "distance_Å": 4.19, "neighbours": 1, "spins": "opposed", "J_meV": 9.3}, {"pair": "V–V", "distance_Å": 4.59, "neighbours": 2, "spins": "opposed", "J_meV": 1.9}, {"pair": "V–V", "distance_Å": 5.98, "neighbours": 2, "spins": "opposed", "J_meV": -2.4}, {"pair": "V–V", "distance_Å": 6.91, "neighbours": 2, "spins": "parallel", "J_meV": 3.9}, {"pair": "V–V", "distance_Å": 6.91, "neighbours": 2, "spins": "parallel", "J_meV": -2.6}, {"pair": "V–V", "distance_Å": 6.91, "neighbours": 2, "spins": "parallel", "J_meV": -0.9}]}, "structure": {"cell": {"a": 9.724, "c": 12.106}, "sites": [["Ba", "3a", 0, 0, 0], ["V", "18f", 0.013, 0.1815, 0.3996], ["Se", "6c", 0, 0, 0.2551], ["Se", "18f", 0.0189, 0.3762, 0.252]], "relaxed_in": "r²SCAN", "starting_structure": "a calculated one from the Alexandria database"}, "ground_state": {"method": "r²SCAN", "program": "dft", "energy_above_hull_meV_per_atom": 123, "magnetic_order": "antiferromagnetic"}, "notes_on_the_results": {"notes": ["With all its spins parallel, the crystal lies 142 meV per spin above this order in r²SCAN, which is far more than in the model. So its spins don't follow the model, and none of these values can be relied on.", "In this calculation it is a metal.", "All of one atom's couplings add up to: V +145 meV. In such a sum each counts as positive where it favours this order. The model fades them out between 12 and 24 Å, and each sum is of the faded ones, though the chief couplings are given whole. In the model, parallel spins lie 71 meV per spin above this order, with the structure held.", "In the model this order is stable against every small turn, so no spiral, canting or other order lies lower.", "The magnons are from linear spin-wave theory without anisotropy. The higher magnons would be broadened by the electrons' spin flips.", "The response is on a k-mesh of 250 points, with a smearing of 0.1 eV.", "A metal's distant couplings converge slowly. In our test on 142 metals of up to 16 atoms, by the force theorem, a k-mesh 1.5 times as fine, with the couplings faded out by 36 Å, changed the mean-field temperature by a median 1%. It changed those stiffnesses and magnon speeds that we would give as values by a median 3%, and one in ten by over 14%, and it reversed the order's stability against small turns in 9 of the metals."]}, "run_times": {"this_property": ["r²SCAN single point (15 atoms, 54 k-points, spin-polarised, light settings): 27 s on 4 vCPUs (Intel Xeon).", "r²SCAN single point with exchange couplings (15 atoms, 250 k-points, spin-polarised): 9.8 min on 16 vCPUs (Intel Xeon).", "UppASD, classical Heisenberg Monte Carlo temperature scan with the model's ground state and spin waves (6 spins and 3,216 couplings per cell, supercells of some thousands of spins): 11 min on 2 vCPUs (Intel Xeon).", "Together these used 3.0 vCPU-hours."]}}